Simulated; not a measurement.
{"title": "On β-ZrF₄(-111), one Zr atom takes 1 I in exchange for the surface's halide", "sort": "ligand exchange", "process": "A model of a step in thermal atomic layer etching. Materials and reagents are varied systematically, so this pair needn't be a known or workable etch.", "surface": "β-ZrF₄(-111). The reacting atom is one of the top Zr atoms, chosen for its low coordination. It starts with 6 F as neighbours, of which 1 F is terminal.", "notation": "Each energy is that of its equation's right side less the left, so it's negative where energy is released. What isn't in square brackets is a gas.", "series": [{"series": "On fluorides and fluorinated surfaces, a metal atom takes 1 I in exchange for the surface's halide", "what_changes": "the surface", "here": "β-ZrF₄(-111)"}, {"series": "On surfaces of ZrF₄, a metal atom takes 1 I in exchange for the surface's halide", "what_changes": "the face or the site", "here": "β-ZrF₄(-111)"}, {"series": "On β-ZrF₄(-111), one Zr atom takes 1 of an anionic ligand in exchange for the surface's halide", "what_changes": "the ligand", "here": "I"}, {"series": "On β-ZrF₄(-111), one Zr atom takes one I after another", "what_changes": "their number", "here": 1}], "method": {"slab": "The slab was cut from the crystal, at r²SCAN+rVV10's lattice, as a stoichiometric and nonpolar one whose ending the learned potential PET-MAD chose. Both its sides were relaxed in r²SCAN+rVV10 before its lowest atoms were held. For this record DFT relaxed all but the 40 held atoms of the slab's 135 (Zr₂₇F₁₀₈), in a periodic cell of 12.59 by 15.35 Å at 112° (1.80 nm²) that is 30 Å high.", "dft": "Plane-wave PAW DFT in our DFT code, with a cutoff of 570 eV (around which the plane waves fade out), the Γ point alone, Gaussian smearing of 0.02 eV and a dipole correction. Each gas is one molecule in a box, at the same cutoff. Structures were converged on r²SCAN+rVV10's own forces, to 0.03 eV/Å unless a doubt says otherwise, by our optimiser, in which a learned potential only chooses the next point. Each energy is then a single point with a search for lower electronic states, magnetic ones included. The values in HSE06-D3(BJ), rev-vdW-DF2, RPBE and ωB97M-V are such single points on r²SCAN+rVV10's structures, and not those methods' own minima or saddles. RPBE has no dispersion term, so can put a state that dispersion binds, as it does a large adsorbed molecule, far too high.", "search": "Each changed surface was searched with the potential PET-MAD-S 1.6, learned from r²SCAN without spin, with D3(BJ) added, in 144 to 480 relaxations from random starts, short hot dynamics, ligands placed anew and hops of anions. Only forms in which every ligand is whole and bonded to the reacting atom, and no other metal atom has moved by over 1.6 Å, were counted. Those counts include a deeper search, from new starts and with more moves of anions, for the surface without its Zr atom and 4 F. The vacancy was also searched without the limit on moves, which gained 0.1 eV at most. Molecules' shapes and spins were searched with the learned potential OrbMol-v2. DFT relaxed the lowest one or few of each, and its own lowest is given. A lower form may exist.", "crystal": "The bulk crystal is ZrF₄ in the space group C2/c, relaxed in r²SCAN+rVV10, with a 3×3×4 mesh of k-points."}, "known_errors": ["This sort missed our check against the temperatures at which chlorosilanes and TiCl₄ begin to etch fluoride powders, which tests only an order. Over 17 cases, the energy of an atom's whole removal from one flat face in r²SCAN+rVV10 put 28 of 38 like pairs (74%) in the measured order, where the mark was 75% and chance gives 50%. Those cases rest on seven slabs, and no other ligand or sort of surface was tested.", "A search with twice the effort and another seed led DFT to a form of one of the changed surfaces over 0.1 eV lower in 11 of 46 repeated cases (by up to 1.33 eV). Those repeats were made without any deeper search. On halides, slabs with 1.5 to 2.1 times the atoms changed 12 cases' energies by 0.076 eV on average (2.1% of their mean size), and by at most 0.22. VASP, on the same structures and where it found the same total moments, changed 26 cases' energies by 0.035 eV on average (1.3% of their mean size), and by at most 0.18. A finer k-mesh changed 24 cases' energies by 0.007 eV on average (0.2% of their mean size), and by at most 0.08.", "With two or more ligands on the atom, one search alone can miss a far lower form. ", "Molecules and crystals passed our check of the changes between like cases, against measured or tabulated enthalpies, which include the vibrations that these energies lack. r²SCAN+rVV10's mean errors, with their shares of the enthalpies' mean size, were 0.17 eV (5%) for 19 sublimations of halides, 0.10 eV (9%) for 13 gaseous dimers and adducts, 0.31 eV (33%) for 9 gas reactions that each exchange two to four F for Cl (half of it from InF₃ alone) and 0.33 eV (35%) for 4 reactions that form gaseous acetylacetonates. In the first two groups its values mostly lie above the enthalpies. On r²SCAN+rVV10's structures the four shares were 4, 8, 50 and 52% in HSE06-D3(BJ); 11, 10, 39 and 46% in rev-vdW-DF2; 43, 42, 41 and 53% in RPBE; 4, 5, 35 and 24% in ωB97M-V.", "Energies are electronic ones, extrapolated to no smearing, with no zero-point, thermal or entropy terms and no spin–orbit coupling. They hold for this slab and coverage, and the slab's size wasn't varied for this case.", "These are differences between minima. No barrier was calculated, nor any decomposition of the ligands, and each gas is the one written molecule, though some would condense or form larger ones."], "values": [{"quantity": "energy to take up the last ligand from its acid", "definition": "[the starting surface] + HI → [the surface with 1 I on its Zr atom and 1 F fewer] + HF", "eV": {"r²SCAN+rVV10": 0.4, "HSE06-D3(BJ)": 0.26, "rev-vdW-DF2": 0.44, "RPBE": 0.52, "ωB97M-V": 0.47}, "agreement": "The 4 methods with dispersion agree on the sign, and span 0.21 eV, or 52% of r²SCAN+rVV10's value. RPBE, without dispersion, has the same sign as r²SCAN+rVV10."}, {"quantity": "energy for the atom to leave with its ligands", "definition": "[the surface with 1 I on its Zr atom and 1 F fewer] → [the surface without its Zr atom and 4 F] + ZrF₃I", "eV": {"r²SCAN+rVV10": 2.65, "HSE06-D3(BJ)": 2.39, "rev-vdW-DF2": 1.95, "RPBE": 0.36, "ωB97M-V": 2.63}, "agreement": "The 4 methods with dispersion agree on the sign, and span 0.70 eV, or 26% of r²SCAN+rVV10's value. RPBE, without dispersion, has the same sign as r²SCAN+rVV10."}, {"quantity": "energy for the atom to leave as its plain halide", "definition": "[the starting surface] → [the surface without its Zr atom and 4 F] + ZrF₄", "eV": {"r²SCAN+rVV10": 2.75, "HSE06-D3(BJ)": 2.41, "rev-vdW-DF2": 2.02, "RPBE": 0.52, "ωB97M-V": 2.74}, "agreement": "The 4 methods with dispersion agree on the sign, and span 0.73 eV, or 27% of r²SCAN+rVV10's value. RPBE, without dispersion, has the same sign as r²SCAN+rVV10."}, {"quantity": "energy of the whole removal from this site", "definition": "[the starting surface] + HI → [the surface without its Zr atom and 4 F] + ZrF₃I + HF", "eV": {"r²SCAN+rVV10": 3.05, "HSE06-D3(BJ)": 2.65, "rev-vdW-DF2": 2.39, "RPBE": 0.88, "ωB97M-V": 3.09}, "agreement": "The 4 methods with dispersion agree on the sign, and span 0.70 eV, or 23% of r²SCAN+rVV10's value. RPBE, without dispersion, has the same sign as r²SCAN+rVV10."}, {"quantity": "energy of the whole removal from the bulk crystal", "definition": "[one Zr atom's share of the bulk crystal] + HI → ZrF₃I + HF", "eV": {"r²SCAN+rVV10": 2.89, "HSE06-D3(BJ)": 2.52, "rev-vdW-DF2": 2.26, "RPBE": 0.73, "ωB97M-V": 2.97}, "agreement": "The 4 methods with dispersion agree on the sign, and span 0.71 eV, or 25% of r²SCAN+rVV10's value. RPBE, without dispersion, has the same sign as r²SCAN+rVV10."}, {"quantity": "energy to take up the last ligand from another reagent", "definition": "[the starting surface] + SiI₄ → [the surface with 1 I on its Zr atom and 1 F fewer] + SiFI₃", "eV": {"r²SCAN+rVV10": -0.17, "HSE06-D3(BJ)": -0.11, "rev-vdW-DF2": -0.06, "RPBE": 0.04, "ωB97M-V": -0.11}, "agreement": "The 4 methods with dispersion agree on the sign, and span 0.11 eV, or 65% of r²SCAN+rVV10's value. RPBE, without dispersion, has the opposite sign to r²SCAN+rVV10."}, {"quantity": "energy of the whole removal from this site by that reagent", "definition": "[the starting surface] + SiI₄ → [the surface without its Zr atom and 4 F] + ZrF₃I + SiFI₃", "eV": {"r²SCAN+rVV10": 2.48, "HSE06-D3(BJ)": 2.28, "rev-vdW-DF2": 1.89, "RPBE": 0.4, "ωB97M-V": 2.52}, "agreement": "The 4 methods with dispersion agree on the sign, and span 0.63 eV, or 25% of r²SCAN+rVV10's value. RPBE, without dispersion, has the same sign as r²SCAN+rVV10."}], "states": {"about": "All of these are r²SCAN+rVV10's, unless a key names another method. An atom's number is its place in the cell, and a bonded neighbour is any atom within about 1.3 times the sum of the covalent radii. A slab's gap and edges are those of the whole thin slab at its k-points, surface states and underside included, so they aren't the material's own. Where a molecule has no bound empty level, its LUMO is a state of its box. The dipole is the whole cell's, and is positive where its positive end is on top. Numbers differ from state to state. Positions are those of the reacting atom, its ligands and their bonded neighbours, or of the atoms around a vacancy, with the vacuum along +z.", "each": [{"state": "the starting surface", "formula": "Zr₂₇F₁₀₈", "bonded_neighbours_Å": {"Zr17": "F112 1.88, F49 1.99, F70 2.06, F61 2.09, F73 2.10, F77 2.11"}, "bonds_that_tie_it_to_the_surface_Å": {"Zr17": [1.99, 2.06, 2.09, 2.1, 2.11]}, "bader_charges_e": {"Zr17": 2.89}, "gap_eV": {"r²SCAN+rVV10": 5.53, "HSE06-D3(BJ)": 7.02}, "band_edges_from_the_vacuum_eV": {"r²SCAN+rVV10": {"highest_filled": -10.1, "lowest_empty": -4.57}, "HSE06-D3(BJ)": {"highest_filled": -11.23, "lowest_empty": -4.21}}, "dipole_e_Å": 0.5, "positions_Å": "Zr17 1.14 2.70 14.74; F49 -0.49 1.56 14.67; F61 -0.09 4.36 14.44; F70 2.49 1.14 14.52; F73 2.74 4.02 14.41; F77 0.91 2.79 12.64; F112 1.22 2.90 16.60"}, {"state": "the surface with 1 I on its Zr atom and 1 F fewer", "formula": "Zr₂₇IF₁₀₇", "other_starts_relaxed_by_dft_lie_higher_by_eV": [0.38], "bonded_neighbours_Å": {"Zr17": "F49 1.99, F69 2.06, F111 2.09, F72 2.09, F76 2.11, I135 2.71"}, "bonds_that_tie_it_to_the_surface_Å": {"Zr17": [1.99, 2.06, 2.09, 2.09, 2.11]}, "ligands'_bonds_to_metal_atoms_Å": ["I: I135–Zr17 2.71"], "rise_from_its_starting_place_Å": 0.02, "bader_charges_e": {"Zr17": 2.71, "I135": -0.48}, "gap_eV": {"r²SCAN+rVV10": 3.15, "HSE06-D3(BJ)": 3.97}, "band_edges_from_the_vacuum_eV": {"r²SCAN+rVV10": {"highest_filled": -7.65, "lowest_empty": -4.5}, "HSE06-D3(BJ)": {"highest_filled": -8.09, "lowest_empty": -4.13}}, "dipole_e_Å": 0.57, "positions_Å": "Zr17 1.14 2.70 14.75; F49 -0.48 1.57 14.66; F69 2.47 1.15 14.50; F72 2.73 4.02 14.38; F76 0.91 2.77 12.66; F111 -0.09 4.36 14.42; I135 1.24 3.00 17.44"}, {"state": "HI", "formula": "HI", "bonded_neighbours_Å": {"H1": "I2 1.61"}, "bader_charges_e": {"H1": -0.06, "I2": 0.06}}, {"state": "HF", "formula": "HF", "bonded_neighbours_Å": {"H1": "F2 0.92"}, "bader_charges_e": {"H1": 0.72, "F2": -0.72}}, {"state": "the surface without its Zr atom and 4 F", "formula": "Zr₂₆F₁₀₄", "other_starts_relaxed_by_dft_lie_higher_by_eV": [0.15, 0.15, 0.18, 0.33], "bonded_neighbours_Å": {"F58": "Zr11 1.89", "F73": "Zr9 2.07, Zr12 2.27", "F67": "Zr14 1.88", "F107": "Zr10 1.88", "Zr11": "F58 1.89, F71 2.02, F105 2.02, F70 2.05, F44 2.08, F59 2.09", "Zr10": "F107 1.88, F55 2.07, F75 2.08, F56 2.09, F57 2.11, F52 2.13, F110 2.28", "Zr5": "F113 1.87, F95 1.99, F102 2.05, F40 2.07, F38 2.07, F94 2.14", "Zr12": "8 F at 2.07 to 2.27"}, "gap_eV": {"r²SCAN+rVV10": 5.57, "HSE06-D3(BJ)": 7.06}, "dipole_e_Å": 0.59, "positions_Å": "Zr5 -2.68 0.66 13.76; Zr10 4.08 5.87 13.94; Zr11 -1.80 5.21 13.11; Zr12 3.36 3.15 10.77; F58 -1.34 3.99 14.48; F67 3.82 1.12 14.95; F73 1.38 3.25 11.87; F107 3.25 5.22 15.50"}, {"state": "ZrF₃I", "formula": "ZrIF₃", "bonded_neighbours_Å": {"Zr1": "F4 1.89, F3 1.89, F2 1.89, I5 2.72"}, "bader_charges_e": {"Zr1": 2.59, "F2": -0.68, "F3": -0.68, "F4": -0.68, "I5": -0.56}, "homo_lumo_gap_eV": {"r²SCAN+rVV10": 4.82, "HSE06-D3(BJ)": 5.56}, "positions_Å": "Zr1 8.31 8.23 7.94; F2 8.45 9.50 6.54; F3 8.22 6.51 7.18; F4 9.87 8.34 9.01; I5 6.10 8.72 9.45"}, {"state": "ZrF₄", "formula": "ZrF₄", "bonded_neighbours_Å": {"Zr1": "F5 1.90, F3 1.90, F2 1.90, F4 1.90"}, "bader_charges_e": {"Zr1": 2.75, "F5": -0.69}}, {"state": "SiI₄", "formula": "SiI₄", "bonded_neighbours_Å": {"Si1": "I5 2.44, I3 2.44, I2 2.44, I4 2.44"}, "bader_charges_e": {"Si1": 2.04, "I5": -0.51}}, {"state": "SiFI₃", "formula": "SiI₃F", "bonded_neighbours_Å": {"Si1": "F2 1.58, I5 2.42, I3 2.42, I4 2.42"}, "bader_charges_e": {"Si1": 2.5, "F2": -0.87, "I5": -0.54}}]}, "run_times": ["r²SCAN+rVV10 relaxation in our DFT code, with the learned potential PET-MAD choosing the steps, 13 runs (130 to 135 atoms): 48 to 217 s each on 16 vCPUs (AMD EPYC, Intel Xeon).", "r²SCAN+rVV10 single point in our DFT code, with a search for lower electronic states, 13 runs (130 to 135 atoms): 89 to 230 s each on 16 vCPUs (AMD EPYC, Intel Xeon, Intel Xeon 6975P-C).", "search for low forms with the learned potential PET-MAD and D3(BJ), 5 runs (130 to 135 atoms): 1,685 to 2,965 s each on 16 vCPUs (AMD EPYC, Intel Xeon).", "search for low forms with the learned potential PET-MAD and D3(BJ) (135 atoms): 2,997 s on 32 vCPUs (AMD EPYC).", "rev-vdW-DF2 single point in our DFT code, with a search for lower electronic states, 4 runs (130 to 135 atoms): 48 to 124 s each on 16 vCPUs (AMD EPYC, Intel Xeon 6975P-C).", "RPBE single point in our DFT code, with a search for lower electronic states, 4 runs (130 to 135 atoms): 39 to 101 s each on 16 vCPUs (AMD EPYC, Intel Xeon).", "HSE06-D3(BJ) single point in our DFT code, with a search for lower electronic states, 3 runs (130 to 135 atoms): 20 to 23 s each on one H200.", "ωB97M-V single point in our DFT code, with a search for lower electronic states, 2 runs (135 atoms): 58 to 60 s each on one H100.", "HSE06-D3(BJ) single point in our DFT code, with a search for lower electronic states (135 atoms): 22 s on one H100.", "search for a molecule's low forms with the learned potential OrbMol-v2, 6 runs (2 to 5 atoms): 9 to 17 s each on 8 vCPUs (AMD EPYC, Intel Xeon).", "r²SCAN+rVV10 relaxation of a molecule in our DFT code, with the learned potential OrbMol-v2 choosing the steps, 6 runs (2 to 5 atoms): 12 to 20 s each on 16 vCPUs (AMD EPYC).", "r²SCAN+rVV10 single point of a molecule in our DFT code, with a search for lower electronic states, 6 runs (2 to 5 atoms): 32 to 153 s each on 8 vCPUs (AMD EPYC, Intel Xeon).", "rev-vdW-DF2 single point of a molecule in our DFT code, with a search for lower electronic states, 6 runs (2 to 5 atoms): 18 to 56 s each on 8 vCPUs (AMD EPYC, AMD EPYC 9755).", "RPBE single point of a molecule in our DFT code, with a search for lower electronic states, 6 runs (2 to 5 atoms): 9 to 31 s each on 8 vCPUs (AMD EPYC, AMD EPYC 9755).", "HSE06-D3(BJ) single point of a molecule in our DFT code, with a search for lower electronic states, 2 runs (2 atoms): 19 to 23 s each on 8 vCPUs (AMD EPYC).", "ωB97M-V single point of a molecule in our DFT code, with a search for lower electronic states, 2 runs (2 atoms): 66 to 90 s each on 8 vCPUs (AMD EPYC).", "ωB97M-V single point in our DFT code, with a search for lower electronic states, 2 runs (130 atoms): 57 to 63 s each on one H200.", "HSE06-D3(BJ) single point of a molecule in our DFT code, with a search for lower electronic states (5 atoms): 34 s on 16 vCPUs (Intel Xeon).", "ωB97M-V single point of a molecule in our DFT code, with a search for lower electronic states (5 atoms): 75 s on 16 vCPUs (AMD EPYC).", "HSE06-D3(BJ) single point of a molecule in our DFT code, with a search for lower electronic states, 3 runs (5 atoms): 11 to 17 s each on one H200.", "ωB97M-V single point of a molecule in our DFT code, with a search for lower electronic states, 3 runs (5 atoms): 14 to 20 s each on one H200.", "r²SCAN+rVV10 single point of the bulk crystal in our DFT code, with a search for lower electronic states (30 atoms): 18 s on 16 vCPUs (AMD EPYC).", "rev-vdW-DF2 single point of the bulk crystal in our DFT code, with a search for lower electronic states (30 atoms): 11 s on 16 vCPUs (AMD EPYC).", "RPBE single point of the bulk crystal in our DFT code, with a search for lower electronic states (30 atoms): 10 s on 16 vCPUs (AMD EPYC).", "HSE06-D3(BJ) single point of the bulk crystal in our DFT code, with a search for lower electronic states (30 atoms): 23 s on one H200.", "ωB97M-V single point of the bulk crystal in our DFT code, with a search for lower electronic states (30 atoms): 36 s on one H200."]}